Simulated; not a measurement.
{"property": "binding energies and charge levels of a defect pair", "host": "zinc-blende GaAs", "formula": "GaAs", "space_group": "F-43m", "defect": "C on a site of As next to N on a site of As", "symbol": "C_As–N_As", "method": "The defects' values and the gaps are calculated by DFT, and not measured. The main ones are the hybrid HSE06's, with r²SCAN's beside them where those were obtained. The program is the DFT code, a plane-wave PAW code, at 420 eV, with one mean-value k-point in each supercell. In every functional the cell is held at r²SCAN's lattice, and the host's sites and the distances between them are r²SCAN's. At each charge r²SCAN relaxed many starts in the small cell (sites, bonds made or broken, spins and random moves), and the best of those in the main cell. HSE06 then relaxed the best few at the charges that might be stable, with further starts where a carrier might settle on one atom. In the main cell the lowest states' energies add r²SCAN's change from that k-point to a 2×2×2 mesh. Charged cells have Kumagai and Oba's correction (Phys. Rev. B 89, 195205), by our own code, with the static permittivity. Band edges are the perfect crystal's in the same functional, a hybrid's from a coarse mesh plus r²SCAN's change to a fine one, and they aren't shifted to the measured gap. As a check of the size, r²SCAN's lowest structures were relaxed again in the large cell. There is no spin–orbit coupling, dispersion term or vibrational energy. Each run's spin is collinear and fixed. Open shells with no net spin were tried only on dangling bonds in a covalent crystal, or where some moments had turned over by themselves. Holes on separate anions were mostly tried only with parallel spins, so their net spin is undecided.", "known_error": "Against 60 measured levels of pairs, most of them in Si and none a deep one in an oxide, this method's HSE06 missed by 0.09 eV on average and by at most 0.42, so close levels or spins may be in the wrong order, and 14 of the 60 came out metastable or at or beyond a band's edge. Against 18 measured binding energies HSE06 missed by 0.21 eV on average and by at most 0.74, nearly always binding too strongly. Other functionals' values weren't checked against measurements. Levels in wide-gap oxides and nitrides are probably less sure, since they move with the share of exact exchange. The large cell moved about 95% of r²SCAN's levels and bindings by 0.09 eV or less, though it tends to move a layered host's further. Searching 61 defects again, with three times the random moves, found a lower state in HSE06 for 5 of them, by 0.2 to 0.5 eV, and at 7 of 183 stable charges.", "definitions": "The two parts are nearest neighbours of their kinds of site, and an interstitial lies beside its partner or on an atom beside it. A binding energy is the separate parts' energy less the pair's, so it's positive where they attract. At a fixed charge the parts share it in the cheapest way that their counted states allow, which may leave a hole (h⁺) or an electron (e⁻) to the crystal. At a given Fermi level each has its own stable charge, and electrons come and go at that level. A neutral defect is the lowest of its neutral state and its charged ones with their carriers given to the crystal, at the band's edge or self-trapped. Each charge has the lowest sites, shape and spin that were found for it, so a level may join states on unlike sites. Levels are thermodynamic. Stable charges, structures and unlabelled values are HSE06's. A level at or just beyond an edge is of a localised state, and may lie inside the real gap, above all where HSE06's is too narrow. Another functional's values are for the same charges, from its own valence band, and may lie outside its own gap. They're left out where no such state was obtained in it, or its lowest isn't counted. A state isn't counted if a carrier has over 30% of its weight spread on the far half of the atoms, so shallow, hydrogen-like levels are missing, and such a donor or acceptor shows as charged across the gap. Nor is one in which the host breaks down at an extreme charge, by joining its anions with more holes than the parts bring or by further atoms leaving their sites, though most that have a milder charge's shape do count, as do most pairs with v_O at +2. Such states weren't searched in full. A state's energy is its cell's less the perfect cell's, with its electrons exchanged at the valence band's top and no reservoir for its atoms. Its nearest atoms are in Å from its middle. An atom's moment is the spin in its share of the cell, which can be a neighbour's dangling bond's. A small v is a vacancy.", "notes_with_values_in_HSE06_unless_they_name_another_method": [], "band_gap_eV": {"HSE06": 1.35, "r2SCAN": 0.96}, "binding_energies": {"at_fixed_charge": [{"reaction": "C_As(-1) + N_As(0) → C_As–N_As(-1)", "binding_eV": {"HSE06": -0.22, "r2SCAN": -0.21, "r2SCAN_in_the_large_cell": -0.19}}], "by_fermi_level_in_HSE06": [{"fermi_level": "the valence band's top", "reaction": "C_As(-1) + N_As(0) → C_As–N_As(-1)", "binding_eV": {"HSE06": -0.22}}, {"fermi_level": "mid-gap", "reaction": "C_As(-1) + N_As(0) → C_As–N_As(-1)", "binding_eV": {"HSE06": -0.22}}, {"fermi_level": "the conduction band's bottom", "reaction": "C_As(-1) + N_As(0) → C_As–N_As(-1)", "binding_eV": {"HSE06": -0.22}}], "between_neutral_defects_in_HSE06": {"binding_eV": {"HSE06": -0.22}, "with_their_carriers_in_the_crystal": ["C_As–N_As(-1)", "C_As(-1)"]}, "further_apart_in_r2SCAN": {"charge": -1, "about": "Some pairings beyond nearest neighbours, on the nearest pair's kinds of site, each relaxed once at its spin, with no search. A negative energy means that it's bound more strongly.", "pairings": [{"sites_apart_Å": 5.67, "energy_above_the_nearest_pair_eV": {"r2SCAN": -0.17}}]}}, "stable_charges_in_HSE06": [-1], "charge_transition_levels": [], "parts_alone": {"C_As": {"stable_charges_in_HSE06": [-1], "charge_transition_levels": []}, "N_As": {"stable_charges_in_HSE06": [0], "charge_transition_levels": []}}, "states": [{"method": "HSE06, with r²SCAN's change to the finer mesh in its energy", "charge": 1, "stable_for_fermi_levels_eV": null, "net_spin_μB": 0, "structure": "One C lies 0.73 Å from a 4-fold site of As, with 1 N at 1.16 Å and 1 Ga at 2.03 Å. One N lies 0.73 Å from a 4-fold site of As, with 1 C at 1.16 Å and 1 Ga at 2.05 Å. One Ga lies between the sites, with 2 Ga at 2.51 to 2.66 Å and 2 As at 2.61 to 2.86 Å. A 4-fold site of Ga is empty, 2.87 Å from the C, 2.84 Å from the N and 1.47 Å from the Ga. A 4-fold site of As is empty, 4.13 Å from the C, 4.20 Å from the N and 1.25 Å from the Ga. The two empty sites are 2.45 Å apart.", "energy_eV": {"HSE06": 9085.468}, "of_which_Kumagai_Oba_correction_eV": -0.006}, {"method": "HSE06, with r²SCAN's change to the finer mesh in its energy", "charge": -1, "stable_for_fermi_levels_eV": [0.0, 1.35], "net_spin_μB": 0, "structure": "One C lies on a 4-fold site of As, with 4 Ga at 2.04 to 2.09 Å. One N lies on a 4-fold site of As, with 4 Ga at 2.04 to 2.22 Å. Those two atoms are 3.77 Å apart.", "energy_eV": {"HSE06": 9084.543}, "of_which_Kumagai_Oba_correction_eV": 0.167, "nearest_atoms": ["C -1.33 1.33 0.00", "N 1.33 -1.33 0.00", "Ga -2.58 0.23 -1.17", "Ga -0.23 2.58 -1.17", "Ga 0.20 -2.56 -1.18", "Ga 2.56 -0.20 -1.18", "Ga 2.52 -2.52 1.19", "Ga -2.52 2.52 1.21", "Ga -0.05 0.05 1.04"]}], "search": {"charges_tried": [-3, -2, -1, 0, 1], "r2SCAN_relaxations_in_the_small_cell": 290, "r2SCAN_relaxations_in_the_main_cell": 18, "HSE06_relaxations": 6}, "host_crystal": {"lattice": "relaxed in r²SCAN", "primitive_cell_Å": ["2.8335 -2.8335 0.0000", "-2.8335 0.0000 -2.8333", "2.8335 2.8335 0.0000"], "atoms_Å": ["Ga 0.0000 0.0000 0.0000", "As 1.4167 -1.4167 -1.4167"], "static_permittivity_in_r2SCAN_xx_yy_zz": [13.6, 13.6, 13.6], "supercells": {"small": {"atoms": 64, "nearest_image_Å": 11.3}, "main": {"atoms": 216, "nearest_image_Å": 17.0, "matrix": [[3, 6, 3], [3, 0, 3], [3, 0, -3]], "k_point": [0.23, -0.23, -0.25]}, "large": {"atoms": 440, "nearest_image_Å": 23.7}}}, "run_times": ["search of many r²SCAN relaxations, four at a time, in the small cell, 8 runs (64 atoms): 1,267 to 3,172 s each on 16 vCPUs (AMD EPYC).", "r²SCAN relaxation, in the main cell: 72 s on 32 vCPUs (AMD EPYC).", "r²SCAN relaxation, in the main cell, 19 runs: 7 to 20 s each on one H100.", "HSE06 band edges, in the primitive cell (2 atoms): 15 s on 32 vCPUs (AMD EPYC).", "r²SCAN band edges, in the primitive cell, 2 runs (2 atoms): 6 to 25 s each on 32 vCPUs (AMD EPYC).", "HSE06 relaxation, in the main cell, 7 runs: 16 to 42 s each on one H100.", "r²SCAN single point, in the main cell on 2×2×2 k-points: 273 s on 32 vCPUs (AMD EPYC).", "r²SCAN single point, in the main cell on 2×2×2 k-points, 12 runs: 11 to 20 s each on one H100.", "r²SCAN single point, in the main cell, 4 runs: 5 to 8 s each on one H100.", "r²SCAN relaxation, in the large cell, 2 runs: 14 to 17 s each on one H100."]}